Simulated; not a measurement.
{"subject": "a clean grain boundary", "material": "Nb (bcc)", "boundary": "Σ3 (774)/(558)[1-10] asymmetric tilt boundary", "method": "Plane-wave PAW DFT in our DFT code, at 0 K, without vibrations or spin–orbit coupling. The cell is a periodic bicrystal of 168 atoms, with two equivalent boundaries about 13 Å apart. r²SCAN relaxed its atoms (to 0.01 eV/Å, from a shaken start in place of the program's test for saddles) and its third vector, with the other two held at r²SCAN's bulk lattice. The boundary's energy is the bicrystal's excess over the perfect crystal, on the same k-points in the plane. The work of separation is the energy to part one boundary into two faces in the same repeat, so it has no plastic work and no larger reconstruction. The faces are as the cut leaves them, and may keep part of the boundary. r²SCAN relaxed the faces on a coarser mesh, and their energy is on the bicrystal's. The values in PBEsol and RPBE are single points on r²SCAN's structures, scaled evenly to each method's own bulk volume. The bicrystal's mesh has 30 k-points, a Gaussian smearing of 0.15 eV is extrapolated to none, and the smooth cutoff's middle is 450 eV in r²SCAN, 450 eV in PBEsol and 450 eV in RPBE. The search for lower electronic states was on for these energies.", "search": "Potentials only proposed the structures. 1,351 trials, many with annealing, varied the grains' slide and the boundary's number of atoms, in repeats of up to 2 coincidence cells. Most ran on the learned potential NEP89, and the learned potential PET-MAD ranked the best. The first two searches, which were independent, ended on the same energy. r²SCAN relaxed 4 candidates, and this is the lowest that ended soundly, or the simplest within 0.003 J/m² plus 0.7% of it. The cut is the weakest that the potential found among 138 flat and wavy ones, with the two weakest compared in r²SCAN.", "lab_check": "This sort missed its lab check, of clean boundaries in metals. The median of three of our higher-energy boundaries stood for a polycrystal. The energies were measured hot, and ours are at 0 K. Works of separation are unchecked.", "our_tests": "These are of samples from all our crystals. Of 62 boundaries searched again, about three times as long and from other seeds, 4 fell by 3 to 5% in energy and no other by over 1%. In 30, grains 1.7 times as thick changed the energy by 1.3% on average (at most 6.5%), and the excess volume by 0.03 Å (10% of its mean). Relaxing 13 again, with no symmetry and the program's own tolerances and test for saddles, left 12 within 0.5%, while one grain of the other transformed. On six, VASP's r²SCAN was within 3% of our DFT code's in the work of separation, and in the energy within 4%, or 0.003 J/m² for a twin of 0.02.", "doubts": ["Some of these results are doubtful; see the notes after them."], "geometry": {"disorientation_deg": 60.0, "lower_grain's_directions": {"x": "[1-10]", "y": "[22-7]"}, "r²SCAN_lattice_constants_A": [3.303, 3.303, 3.303], "in_series": ["the misorientation of the (111) twin, on other planes through [1-10], at 13.3° (the plane's inclination to (111))"]}, "boundary_energy_J_m2": {"r²SCAN": 1.251, "PBEsol": 1.329, "RPBE": 1.188}, "work_of_separation_J_m2": {"r²SCAN": 3.8, "PBEsol": 3.98, "RPBE": 3.25}, "agreement": "The methods agree on the sign of the boundary's energy, and span 11% of r²SCAN's value. The methods agree on the sign of the work of separation, and span 19% of r²SCAN's value.", "r²SCAN_plain_faces": {"about": "r²SCAN relaxed the perfect crystal's slab, 14 Å thick or more and in its smallest repeat, at the flat cut on this plane that the potential found weakest. Where the grains' planes differ, it's the mean of their two slabs. The work to those faces is the work of that cleaving less the boundary's energy.", "work_of_cleaving_the_perfect_crystal_J_m2": 5.04, "work_of_separation_to_those_faces_J_m2": 3.79}, "r²SCAN_form": {"about": "A bond joins atoms within 3.99 Å. An atom is disturbed if its nearest shells, of twelve or more atoms, lie, as a root mean square, over a tenth of the shortest bond from their places in either grain. A hole's radius is the distance from its middle to the nearest nucleus. Counts are for one boundary.", "excess_volume_A3_per_A2": 0.15, "repeat_in_coincidence_cells": 2, "repeat's_area_A2": 116.5, "the_boundary's_plane_is": "no mirror or glide plane", "disturbed_atoms_per_nm2": 30.0, "net_bonds_missing_per_nm2": 4.3, "bonds_cut_in_separation_per_nm2": 60.1, "shortest_distances_A": {"bicrystal": {"Nb–Nb": 2.49}, "bulk": {"Nb–Nb": 2.86}}, "roomiest_hole's_radius_A": {"bicrystal": 2.13, "bulk": 1.85}}, "r²SCAN_sites": {"about": "The 12 most disturbed of the boundary's unlike sites, and then the bulk's.", "columns": ["element", "height_over_the_boundary_A", "in_each_repeat", "bonds", "shortest_bond_A", "mean_bond_A", "voronoi_volume_A3", "bader_charge_e"], "rows": [["Nb", 0.45, 1, 12, 2.69, 2.97, 17.9, -0.1], ["Nb", -0.13, 1, 13, 2.7, 3.05, 18.0, -0.1], ["Nb", -0.12, 1, 14, 2.67, 3.11, 18.2, -0.07], ["Nb", 0.73, 1, 11, 2.54, 2.89, 17.2, -0.26], ["Nb", -1.12, 1, 11, 2.52, 2.9, 17.3, -0.24], ["Nb", 0.04, 1, 17, 2.86, 3.3, 21.2, 0.28], ["Nb", 0.9, 1, 17, 2.84, 3.29, 20.7, 0.22], ["Nb", 1.85, 1, 13, 2.8, 3.0, 18.2, 0.03], ["Nb", -1.06, 1, 13, 2.8, 3.0, 18.2, 0.03], ["Nb", -2.06, 1, 13, 2.77, 2.99, 18.1, 0.04], ["Nb", -1.06, 1, 13, 2.78, 2.99, 18.0, 0.01], ["Nb", 0.9, 1, 13, 2.81, 2.99, 18.0, 0.02], ["Nb", "bulk", null, 14, 2.86, 3.05, 18.0, 0.0]]}, "r²SCAN_other_forms": [{"repeat_in_coincidence_cells": 1, "boundary_energy_J_m2": 1.283, "excess_volume_A3_per_A2": 0.14}, {"repeat_in_coincidence_cells": 1, "boundary_energy_J_m2": 1.291, "excess_volume_A3_per_A2": 0.12}], "r²SCAN_structure": {"about": "The relaxed bicrystal, in Cartesian Å. One boundary lies at z = 13.14, and the other at about -1.", "cell": [[9.344, 0.0, 0.0], [2.336, 12.47, 0.0], [2.205, 3.669, 26.281]], "atoms": ["Nb 8.18 7.41 0.38", "Nb 3.47 7.52 0.54", "Nb 1.20 0.50 0.67", "Nb 5.85 0.59 0.82", "Nb 5.82 6.06 0.93", "Nb 10.51 6.07 1.02", "Nb 5.73 11.52 1.39", "Nb 10.64 11.52 1.40", "Nb 8.18 10.05 1.50", "Nb 3.50 4.47 1.60", "Nb 8.19 4.50 1.64", "Nb 3.51 9.94 1.94", "Nb 1.18 2.92 2.27", "Nb 5.86 2.97 2.39", "Nb 5.86 8.43 2.56", "Nb 10.48 8.44 2.59", "Nb 3.53 1.46 2.82", "Nb 8.19 1.44 2.82", "Nb 8.17 6.91 3.16", "Nb 3.50 6.88 3.20", "Nb 8.17 12.35 3.49", "Nb 3.52 12.35 3.51", "Nb 5.85 5.38 3.79", "Nb 10.50 5.37 3.80", "Nb 5.85 10.83 4.08", "Nb 10.50 10.83 4.09", "Nb 3.50 3.83 4.42", "Nb 8.19 3.83 4.46", "Nb 8.17 9.32 4.63", "Nb 3.50 9.30 4.72", "Nb 1.20 2.29 5.04", "Nb 5.83 2.30 5.08", "Nb 5.84 7.76 5.32", "Nb 10.50 7.77 5.35", "Nb 10.52 13.23 5.60", "Nb 5.84 13.23 5.66", "Nb 8.17 6.26 5.95", "Nb 3.51 6.21 5.96", "Nb 8.17 11.71 6.25", "Nb 3.49 11.71 6.30", "Nb 10.52 4.70 6.55", "Nb 5.84 4.71 6.59", "Nb 5.85 10.17 6.83", "Nb 10.48 10.18 6.86", "Nb 8.18 3.17 7.18", "Nb 3.51 3.15 7.28", "Nb 3.49 8.64 7.44", "Nb 8.18 8.64 7.49", "Nb 1.18 1.64 7.81", "Nb 5.83 1.64 7.83", "Nb 10.52 7.10 8.11", "Nb 5.83 7.09 8.12", "Nb 10.50 12.59 8.40", "Nb 5.84 12.59 8.41", "Nb 8.18 5.59 8.70", "Nb 3.51 5.56 8.75", "Nb 3.49 11.03 9.08", "Nb 8.15 11.01 9.09", "Nb 10.54 4.03 9.32", "Nb 5.82 4.04 9.35", "Nb 5.82 9.50 9.51", "Nb 10.50 9.55 9.63", "Nb 8.17 2.53 9.97", "Nb 3.49 7.97 10.27", "Nb 8.18 8.00 10.31", "Nb 3.50 2.42 10.40", "Nb 3.38 13.42 10.50", "Nb 8.29 13.42 10.51", "Nb 10.51 6.40 10.89", "Nb 5.86 6.41 10.97", "Nb 5.83 11.88 11.09", "Nb 10.48 11.97 11.24", "Nb 8.21 4.95 11.37", "Nb 3.50 5.06 11.53", "Nb 5.78 9.00 12.02", "Nb 10.42 3.44 12.08", "Nb 5.92 3.44 12.08", "Nb 10.56 8.86 12.15", "Nb 3.40 10.63 12.22", "Nb 8.21 10.42 12.49", "Nb 4.37 13.42 13.01", "Nb 7.35 13.38 13.02", "Nb 8.17 7.36 13.07", "Nb 3.48 7.37 13.08", "Nb 10.50 14.13 13.18", "Nb 3.49 3.34 13.60", "Nb 8.15 4.43 13.87", "Nb 10.42 11.36 14.00", "Nb 5.79 11.21 14.04", "Nb 10.69 5.68 14.04", "Nb 5.58 5.62 14.28", "Nb 5.84 8.43 14.48", "Nb 10.37 8.50 14.60", "Nb 10.38 2.78 14.99", "Nb 5.87 2.79 15.00", "Nb 3.32 12.35 15.26", "Nb 8.21 12.35 15.32", "Nb 3.46 9.58 15.47", "Nb 8.07 9.60 15.58", "Nb 8.12 6.72 15.82", "Nb 3.43 6.73 15.84", "Nb 5.77 13.61 16.03", "Nb 3.43 4.00 16.24", "Nb 8.10 3.86 16.34", "Nb 10.46 13.56 16.49", "Nb 5.75 10.68 16.80", "Nb 10.46 10.70 16.82", "Nb 5.76 7.82 17.11", "Nb 10.46 7.84 17.16", "Nb 10.42 5.01 17.34", "Nb 5.78 5.00 17.37", "Nb 12.79 14.61 17.71", "Nb 8.10 14.62 17.74", "Nb 3.44 11.79 18.01", "Nb 8.11 11.79 18.03", "Nb 3.44 8.97 18.32", "Nb 8.11 8.96 18.34", "Nb 3.43 6.07 18.58", "Nb 8.11 6.10 18.64", "Nb 3.42 3.25 18.91", "Nb 8.12 3.24 19.07", "Nb 5.76 12.90 19.12", "Nb 10.46 12.89 19.27", "Nb 5.77 10.04 19.55", "Nb 10.45 10.07 19.61", "Nb 5.78 7.18 19.85", "Nb 10.44 7.17 19.87", "Nb 5.77 4.35 20.16", "Nb 10.44 4.35 20.18", "Nb 8.12 13.99 20.45", "Nb 12.77 13.99 20.47", "Nb 8.10 11.14 20.82", "Nb 3.47 11.13 20.85", "Nb 3.43 8.30 21.03", "Nb 8.13 8.32 21.08", "Nb 3.43 5.44 21.37", "Nb 8.13 5.46 21.39", "Nb 5.76 15.05 21.70", "Nb 5.78 12.28 21.85", "Nb 10.45 12.14 21.95", "Nb 10.45 15.00 22.15", "Nb 10.46 9.40 22.35", "Nb 5.76 9.41 22.37", "Nb 5.81 6.54 22.61", "Nb 10.43 6.56 22.72", "Nb 5.67 3.79 22.86", "Nb 10.57 3.79 22.93", "Nb 8.01 13.35 23.18", "Nb 12.85 13.35 23.20", "Nb 3.51 7.64 23.59", "Nb 8.04 7.71 23.71", "Nb 8.31 10.52 23.91", "Nb 12.54 10.45 24.15", "Nb 8.10 4.92 24.15", "Nb 3.46 4.78 24.19", "Nb 5.74 11.70 24.32", "Nb 10.39 12.80 24.59", "Nb 5.72 14.48 25.01", "Nb 10.40 8.77 25.11", "Nb 5.72 8.78 25.11", "Nb 8.87 15.23 25.17", "Nb 11.85 15.19 25.18", "Nb 5.68 5.72 25.70", "Nb 10.48 5.51 25.97", "Nb 3.32 7.28 26.04", "Nb 7.96 12.70 26.11", "Nb 12.80 12.70 26.11", "Nb 8.11 7.14 26.16"]}, "notes_on_the_results": {"doubts": ["With all its atoms free, the cleaved cell's thin grains or its second boundary changed, and r²SCAN's work of separation was 3.79 J/m². So the half of it around that boundary was held, which can leave the work a few per cent high.", "On the final mesh the cleaved cell has a force of 0.2 eV/Å left, counting its held atoms.", "The grains are distorted even in their middles (an atom's neighbours lie up to 0.16 Å from their places), so the two boundaries interact. ", "Its other forms may differ from it only in their grains' thickness."]}, "run_times": ["search for the boundary's low forms, on the learned potential NEP89 (in LAMMPS) and the learned potential PET-MAD, 2 runs: 326 to 350 s each on 16 vCPUs (Intel Xeon).", "r²SCAN relaxation of the bulk, in our DFT code (1 atoms): 16 s on 16 vCPUs (AMD EPYC).", "r²SCAN relaxation of one form of the boundary, with single points of it and of the perfect crystal, in our DFT code, 3 runs (81 to 86 atoms): 442 to 2,307 s each on 16 vCPUs (AMD EPYC, Intel Xeon).", "r²SCAN relaxation of one form of the boundary, with single points of it and of the perfect crystal, in our DFT code (168 atoms): 2,422 s on 32 vCPUs (Intel Xeon).", "r²SCAN single points of the bicrystal and the perfect crystal, in our DFT code, 3 runs (85 to 168 atoms): 58 to 141 s each on one H100.", "search for the weakest cut, on the learned potential PET-MAD, 2 runs (168 atoms): 271 to 331 s each on 16 vCPUs (AMD EPYC).", "r²SCAN relaxation and single point of the cleaved cell, in our DFT code, 6 runs (46 to 168 atoms): 50 to 185 s each on one H100.", "PBEsol relaxation of the bulk, in our DFT code (1 atoms): 12 s on 16 vCPUs (AMD EPYC).", "PBEsol single points of the bicrystal and the perfect crystal, in our DFT code (168 atoms): 66 s on one H100.", "PBEsol single point of the cleaved cell, in our DFT code (168 atoms): 61 s on one H100.", "RPBE relaxation of the bulk, in our DFT code (1 atoms): 12 s on 16 vCPUs (AMD EPYC).", "RPBE single points of the bicrystal and the perfect crystal, in our DFT code (168 atoms): 96 s on one H100.", "RPBE single point of the cleaved cell, in our DFT code (168 atoms): 43 s on one H100.", "search for the perfect crystal's weakest flat cut, on the learned potential PET-MAD (46 atoms): 35 s on 8 vCPUs (AMD EPYC)."]}